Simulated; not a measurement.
{"formula": "Ca4FeO5", "space_group": "C2/m", "property": "electric field gradients and quadrupole couplings", "method": {"name": "r²SCAN+U (U = 2.5 eV on Fe)", "program": "dft", "known_error": "In our tests on 74 crystals, none a known magnet or with a U, 83 quadrupole couplings lay typically 10% from the measured ones, but small ones can be far off, and in four salts with nearly degenerate d orbitals Fe's Mössbauer splittings were mostly 1.6 to 3 times too large."}, "notes": ["The gradients are for atoms at rest. Vzz is the tensor's principal value of largest size. A coupling is the size of eQVzz/h, for the isotope's tabulated quadrupole moment Q (Stone, IAEA, INDC(NDS)-0833, 2021). A site's number counts its element's sites in the structure's order.", "The gradients are those of the magnetic state, whose order, uneven filling of the orbitals or slight distortion can give a site a gradient or an asymmetry that the structure's symmetry forbids. Where it makes a site's atoms differ, the largest is given. An NQR line leaves out the hyperfine field of that order, which would split it.", "The remaining notes are on the crystal's structure and ground state.", "In our tests on oxides, the gap in r²SCAN with a U missed measured ones by 0.5 eV on average, and was about as often too wide as too narrow.", "r²SCAN+U can choose the wrong magnetic order, or give one to a crystal that really has none.", "With a U, an order of the d orbitals can distort a crystal far more than it really does."], "caution": "The crystal's structure or ground state is in some doubt; see the notes after the results.", "values": {"sites": {"Ca1": {"Vzz_1e21_V_per_m2": 1.49, "asymmetry": 0.13, "isotope": "43Ca", "quadrupole_coupling_size_MHz": 1.47, "highest_NQR_line_MHz": 0.315}, "Ca2": {"Vzz_1e21_V_per_m2": -2.13, "asymmetry": 0.28, "isotope": "43Ca", "quadrupole_coupling_size_MHz": 2.1, "highest_NQR_line_MHz": 0.447}, "Fe": {"Vzz_1e21_V_per_m2": 14.2, "asymmetry": 0.08}, "O1": {"Vzz_1e21_V_per_m2": 5.69, "asymmetry": 0.06, "Vzz_axis": "along b (towards a neighbouring Fe)", "isotope": "17O", "quadrupole_coupling_size_MHz": 3.52, "highest_NQR_line_MHz": 1.06}, "O2": {"Vzz_1e21_V_per_m2": 3.4, "asymmetry": 0.08, "Vzz_axis": "towards a neighbouring Fe", "isotope": "17O", "quadrupole_coupling_size_MHz": 2.11, "highest_NQR_line_MHz": 0.631}, "O3": {"Vzz_1e21_V_per_m2": 2.77, "asymmetry": 0.2, "Vzz_axis": "along its bonds to Ca and Fe", "isotope": "17O", "quadrupole_coupling_size_MHz": 1.71, "highest_NQR_line_MHz": 0.51}}}, "structure": {"cell": {"a": 10.411, "b": 4.744, "c": 7.349, "beta": 134.12}, "sites": [["Ca", "4i", 0.2062, 0, 0.6062], ["Ca", "4i", 0.4005, 0, 0.1975], ["Fe", "2a", 0, 0, 0], ["O", "2b", 0, 0.5, 0], ["O", "4i", 0.0908, 0, 0.8128], ["O", "4i", 0.299, 0, 0.3966]], "relaxed_in": "r²SCAN+U (U = 2.5 eV on Fe)", "starting_structure": "a calculated one from the Alexandria database"}, "ground_state": {"method": "r²SCAN+U", "program": "dft", "energy_above_hull_meV_per_atom": 36, "magnetic_order": "antiferromagnetic"}, "notes_on_the_results": {"notes": ["By Löwdin's projections, O1's p orbital along the axis of Vzz holds 1.66 electrons, and the two across it 1.73 each on average; O2's p orbital along the axis of Vzz holds 1.68 electrons, and the two across it 1.72 each on average; O3's p orbital along the axis of Vzz holds 1.68 electrons, and the two across it 1.71 each on average. These counts move charge from anions to cations, so they compare only between sites with like neighbours, and to about 0.03 electron. In our tests an imbalance of under 0.2 electron followed the gradient poorly.", "The remaining notes are on the crystal's structure and ground state.", "The crystal's relaxation began in space group I4 with 10 atoms in the primitive cell, and didn't keep that symmetry.", "The lowest calculated mixture of competing phases rests on the fitted energy of Fe, with which that metal's compounds are usually off by 0.1 eV for each of its atoms, and seldom by over 0.3. Alloys and other metal-rich compounds of Fe are left out in r²SCAN+U, and one of them might lower the mixture.", "The electrons with a U may settle in several states, and this is the lowest that a search found in this cell."]}, "run_times": {"this_property": ["r²SCAN+U single point with electric field gradients (40 atoms, 96 k-points, spin-polarised): 80 s on 16 vCPUs (Intel Xeon).", "r²SCAN+U single point (40 atoms, 96 k-points, spin-polarised): 2.3 min on 16 vCPUs (Intel Xeon).", "Together these used 58 vCPU-minutes."]}}